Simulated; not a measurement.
{"formula": "RbNaTcF6", "space_group": "P-31c", "property": "magnetic ground state among collinear orders", "method": {"name": "r²SCAN", "program": "dft", "known_error": "On insulators without a U in our tests, it told rightly whether a magnet has a net moment or is an antiferromagnet in 124 of 135, missed measured ordered moments by 0.4 μB on average, and gave an order to 9 of 22 that really have none. Its competing phases and elements may have used any of our builds. Put on one zero, their energies agreed within 0.13 meV per atom in nine of ten, but about one magnetic run in fifty ended in another state."}, "notes": ["The moments are spins alone, and a site's is that within a sphere whose radius is about 0.4 of its atom's shortest bond. That holds only a third to three quarters of a 4d or 5d ion's spin."], "caution": "Some of these results are doubtful; see the notes after them.", "structure": {"cell": {"a": 5.723, "c": 11.708}, "sites": [["Rb", "2b", 0, 0, 0], ["Na", "2c", "1/3", "2/3", 0.25], ["Tc", "2d", "2/3", "1/3", 0.25], ["F", "12i", 0.0462, 0.3934, 0.6562]], "relaxed_in": "r²SCAN", "starting_structure": "a calculated one from the Alexandria database"}, "values": {"magnetic_order": "ferromagnetic", "kind_of_order_is_decided_in_this_method": false, "net_moment_μB_per_formula_unit": 3.0, "magnetisation_T": 0.21, "site_moments_μB": {"Tc": 1.74, "F": 0.07}, "list_of_orders": [{"order": "spins opposed in 2/3 of the Tc–Tc pairs at 5.72 Å and 1/3 at 6.72 Å", "energy_meV_per_magnetic_atom": -0.1}, {"order": "spins opposed in 2/3 of the Tc–Tc pairs at 5.72 Å and half at 6.72 Å", "energy_meV_per_magnetic_atom": 0.0}, {"order": "spins opposed in 2/3 of the Tc–Tc pairs at 5.72 Å and 2/3 at 6.72 Å", "energy_meV_per_magnetic_atom": 0.0}, {"order": "spins opposed in none of the Tc–Tc pairs at 5.72 Å and all at 6.72 Å", "energy_meV_per_magnetic_atom": 0.0}, {"order": "parallel spins", "energy_meV_per_magnetic_atom": 0}]}, "ground_state": {"method": "r²SCAN", "program": "dft", "energy_above_hull_meV_per_atom": 24}, "notes_on_the_results": {"notes": ["By their coarse meshes of k-points, the list's energies can be several meV off.", "The lowest orders that were compared lie within 1 meV per magnetic atom of each other, so in this method the crystal would order only below about 10 K, if at all, unless other pairs of spins couple more strongly.", "The magnetic order is undecided, since the lowest states are too close to rank with confidence. One of them has opposed spins and no net moment, and the values are for another.", "This is the lowest state found from seven collinear starts. The list's distances and energies, per Tc, are from rougher runs with fewer k-points, on the structure relaxed from parallel spins. The differences below zero are too small for those runs to tell, and the lowest had no final run. The list leaves out further states, from 0.0 up.", "Without a U, the gap in r²SCAN of a compound with moments on an open d shell can be several times too narrow."]}}